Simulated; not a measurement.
{"formula": "AgGaTeS", "space_group": "Cc", "property": "Bader charges", "method": {"name": "r²SCAN+rVV10, with Bader's analysis of the density", "program": "our DFT code", "known_error": "In our tests on over 100 crystals, our DFT code's and VASP's mean charges of an element differed by 0.01 e in the median, and by about 0.3 e at most, in perchlorates, where our DFT code's match a calculation with all the electrons."}, "notes": ["A Bader charge is not an oxidation state: in a salt it's usually smaller, and in an alloy it also counts how the atoms share the space.", "Our own script averages the atoms' charges, and gives any maximum of the density on a bond between two like atoms of a non-metal or metalloid to those atoms.", "The values leave out spin–orbit coupling.", "The remaining notes are on the crystal's structure and ground state.", "r²SCAN+rVV10 puts Cu's and Ag's filled d levels too high, so such a compound's gap is typically 0.6 to 1.1 eV too narrow, and can close."], "structure": {"cell": {"a": 8.519, "b": 8.545, "c": 6.87, "beta": 125.84}, "sites": [["Ag", "4a", 0, 0.152, 0], ["Ga", "4a", 0.0377, 0.3894, 0.5004], ["Te", "4a", 0.1611, 0.1314, 0.7473], ["S", "4a", 0.1377, 0.3969, 0.253]], "relaxed_in": "r²SCAN+rVV10", "starting_structure": "a calculated one, made by putting other elements into a structure from the Materials Project or the Crystallography Open Database and relaxing it with the learned potential PET-OMat"}, "values": {"mean_charges_e": {"Ag": 0.31, "Ga": 1.02, "Te": -0.46, "S": -0.87}, "mean_basin_volumes_Å3": {"Ag": 23.1, "Ga": 15.1, "Te": 37.0, "S": 26.2}}, "ground_state": {"method": "r²SCAN+rVV10", "program": "our DFT code", "energy_above_hull_meV_per_atom": 27, "magnetic_order": "none"}, "run_times": {"this_property": ["Our DFT code, r²SCAN+rVV10 single point with Bader charges (8 atoms, 200 k-points): 32 s on 4 vCPUs (AMD EPYC)."]}}